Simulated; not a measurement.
{"defect": "Hf in place of Si", "place": "1.3 Å into the amorphous SiO₂ from interface 2, Si₃N₄ under SiO₂", "stack": "SiO₂ on Si₃N₄", "series": ["an impurity on one Si site of amorphous SiO₂ (at atom Si153) in a stack of SiO₂ on Si₃N₄, by its element"], "model": "The clean cell has 264 atoms and is 11.3 × 11.3 Å in the plane. It repeats 14 Å of amorphous Si₃N₄ and 12 Å of amorphous SiO₂, with no vacuum. The two glasses are one small, fully bonded network, of about 2.8 g/cm³ in the nitride and 2.3 in the oxide. 7% of the nitride's atoms are H, which its band edges and permittivity leave out. The cell is one of 48 networks that were annealed by switching bonds under a model of springs, with 11 H atoms on chosen sorts of site. The learned potential PET-MAD relaxed the lowest, and r²SCAN chose among eight for a low energy, a clean gap and a usual density. The cell was aged until 47 anneals and pushes with PET-MAD proposed nothing that r²SCAN put 0.01 eV lower. r²SCAN then relaxed its atoms and its period. A real interface has many local structures, and this is only one.", "method": "Plane-wave PAW DFT in our DFT code, with waves that fade out about a cutoff of 510 eV and end at 561, the one k-point (¼, ¼, ¼) and 0.01 eV of Gaussian smearing. The meta-GGA r²SCAN and the screened hybrid HSE06 each relaxed all the atoms, at a fixed lattice. The learned potential PET-MAD, which knows no charge, relaxed 40 starts near this site and proposed 8 forms. Rough neutral single points, and then the relaxed states' orbitals, suggested which charges could be stable with the Fermi level between about -1.6 and 5.1 eV on HSE06's scale below. No charge past ±4 was tried, nor past ±2 in a cell that differs from the clean one only by an O atom or an added H. r²SCAN relaxed the likeliest forms, and some that were built by rule, with the charge 0 or −1. In each charge that it held, it also relaxed any new form among the lowest two that another learned potential found from those forms and 32 or more distortions. That search had two rounds, whose starts and forms are counted together, repeats included. The second had more and other distortions, and handed up to twice as many forms to r²SCAN. HSE06 relaxed the lowest of them and further starts, with the charge 0 or −1. Each charge's lowest state was then solved again, in every functional, with a free spin and a search for lower electronic states. A charge counts only if it stays at the defect. Its periodic images are removed by this study's own solution of Komsa and Pasquarello's model, with a Gaussian charge and a fitted dipole between layers of calculated permittivity, lined up at the far atoms. As a check, HSE06 relaxed each state again in a cell of twice the area, without that search. A layer's band edges are calculated apart, in the same functional on a k-mesh, and lined up by the potential at its inner atoms. They are the bulk material's, and lack a thin layer's confinement, though a monolayer's are those of the lone sheet. A crystal's have r²SCAN's shift from spin–orbit coupling, which nothing else has, and a glass's lie in the tails of its bands. No energy has vibrations or temperature.", "known_errors": "Against 10 measured levels of dangling bonds at Si and SiC under SiO₂, HSE06 was 0.58 eV off on average (28% of the gap). That failed our check, as it did no better between like cases than predicting no change. On Si its +1/0 levels were on average 0.31 eV too low (28%), and its 0/−1 levels 0.13 eV too high (12%). On SiC those of a C adatom over a second-layer C, which may not be the measured centre, were 2.01 eV too high (62%). Against 46 measured levels of main-group defects in bulk crystals, placed in the middle of such stacks' channels, HSE06 gave a value for 43, and was 0.13 eV off on average (7% of the gap). That missed our marks, but beat predicting no change between like cases. Against 24 measured levels of transition metals placed likewise, HSE06 was 0.18 eV off on average (13% of the gap). That passed our check. Against 9 measured levels in insulators, which are less surely assigned, HSE06 gave a value for 7, and was 0.54 eV off on average (8% of the insulator's calculated gap), mostly too low. That missed our marks, but beat predicting no change between like cases. Against 36 measured valence offsets at insulators, HSE06 was 0.73 eV off on average (36% of their size), mostly too low. That missed our marks, but beat predicting no change between like cases. HSE06's isotropic hyperfine couplings were a median of 22% from 9 measured ones. That missed our marks, but beat predicting no change between like cases. This stack's HSE06 barrier for holes from amorphous Si₃N₄ into amorphous SiO₂, as a mean over its interfaces, is 0.28 eV (11%) under one laboratory's measurement. At the nitride's K centre (a dangling bond on Si with three N behind it), HSE06 had the neutral's spin on that Si, as measured, at 6 of 6 sites, and the measured negative U at 2 of 6 sites (with no value at 1). The mean of its two levels was 1.22 eV too low (27% of the gap). This is no independent check. A 4×4 k-mesh moved r²SCAN's formation energies of seven defects by up to 0.03 eV (about 1%) in a stack on Si that is 12 Å wide, and a Si vacancy's by 0.18 eV (about 5%) in one of 11 Å. The search for forms had one round unless the method says two, and it can miss a lower one, above all in a glass. After one round, a harder search put some charge over 0.1 eV lower in r²SCAN in 18 of 70 random defects, by 0.55 eV on average (19% of those formation energies) and up to 1.3. After two, a third round did so in 8 of 50 others, by 0.47 eV on average (23% of those formation energies) and up to 1.0. A state with fewer than two unpaired electrons had our DFT code's light search for lower electronic states, and its standard one lowered none of 180 such states. In 139 defects, VASP's r²SCAN levels on the same structures differed by 0.02 eV on average (0.8% of the first layer's HSE06 gap).", "notes": ["None of the other charges that were tried gave HSE06 a deep level in that range. This cell can't show a shallow level.", "The defect may have further levels in its own layer's wider gap, since a charge whose orbital lies in the bands of amorphous Si₃N₄ can't be kept on it here."], "conventions": "Edges, levels and orbitals count from each functional's own valence edge of amorphous Si₃N₄, where that layer comes nearest to the defect. A formation energy has the Fermi level there, and exchanges atoms with hcp Hf and Si. A solid element has its r²SCAN structure, a dense k-mesh, and no spin unless it's Cr, Mn, Fe, Co or Ni. A hybrid's energy for a metal is a doubtful zero, as the program often warned there of an unstable state, and its search lowered Co and Ni by 0.1 to 0.3 eV an atom. Atoms keep their numbers in the clean stack. The near atoms' places count from the defect's centre, with z across the layers. Each is at its periodic image nearest that, so a bond may cross the cell's edge. An IAO charge is an atom's charge in our DFT code's intrinsic atomic orbitals.", "the_site_in_the_clean_stack_in_HSE06": {"atoms": [{"atom": "Si153", "bonds_angstrom": ["O 1.621", "O 1.631", "O 1.643", "N 1.709"], "bond_angles_degrees": [95.8, 98.7, 106.1, 113.4, 114.9, 128.6], "iao_charge": 1.75}]}, "band_edges_eV": {"HSE06": {"amorphous Si₃N₄": {"valence": 0.0, "conduction": 4.44}, "amorphous SiO₂": {"valence": -2.34, "conduction": 5.13}}, "HISS": {"amorphous Si₃N₄": {"valence": 0.0, "conduction": 5.27}, "amorphous SiO₂": {"valence": -2.55, "conduction": 5.99}}, "TASK": {"amorphous Si₃N₄": {"valence": 0.0, "conduction": 4.51}, "amorphous SiO₂": {"valence": -2.29, "conduction": 6.21}}, "r²SCAN": {"amorphous Si₃N₄": {"valence": 0.0, "conduction": 3.55}, "amorphous SiO₂": {"valence": -2.11, "conduction": 4.25}}}, "lowest held charges as the Fermi level rises through the gap of amorphous Si₃N₄": {"HSE06": ["0"], "HISS": ["0"], "TASK": ["0"], "r²SCAN": ["0"]}, "charge_states": [{"charge": "0", "formation_energy_eV": {"HSE06": -1.19, "HISS": -1.14, "r²SCAN": -1.4}, "in_HSE06": {"net_spin_moment_mu_B": 0, "atoms": [{"atom": "Hf265", "bonds_angstrom": {"O192": 1.914, "O238": 1.984, "O231": 1.984, "N20": 2.024, "O204": 2.613, "O228": 2.668}, "iao_charge": 1.59}], "new_bonds_angstrom": {"N20–Hf265": 2.02, "O192–Hf265": 1.91, "O204–Hf265": 2.61, "O228–Hf265": 2.67, "O231–Hf265": 1.98, "O238–Hf265": 1.98}, "largest_move_of_a_host_atom_angstrom": {"within 5 Å": 0.57, "beyond": 0.27}, "localised_orbitals": [{"eV": 4.98, "spin": "both", "filling": 0.0, "share_on_the_near_atoms": 0.75, "largest_shares": {"Hf265": 0.43, "O240": 0.07}}], "included_correction_for_periodic_images_eV": -0.01, "near_atoms_angstrom": {"Hf265": [0.0, 0.0, 0.0], "O192": [1.0, -1.32, 0.96], "O238": [1.49, 1.29, -0.2], "O231": [-1.34, -1.43, -0.33], "N20": [-0.55, 0.95, 1.7], "O204": [1.38, -1.06, -1.95], "O228": [-1.09, 2.42, -0.27], "Si179": [-1.31, 2.39, 1.37], "Si180": [2.41, 1.64, 1.06], "Si112": [1.09, -1.7, 2.51], "O240": [-1.08, 0.71, -3.0], "Si137": [-1.23, -3.04, -0.48], "O261": [2.65, 0.4, 2.07], "Si177": [-0.82, 0.56, 3.3], "Si160": [0.64, -2.46, -2.51], "O223": [0.13, -3.35, -1.29], "N41": [0.37, -0.62, 3.63]}}, "change of HSE06's formation energy in a cell of twice the area, eV": 0.0}], "to_add_to_HSE06's_formation_energies_eV": {"with Si from amorphous SiO₂ that is in equilibrium with the element O": -8.58}, "charges_tried_and_not_held": {"HSE06": {"−1": "the charge or a change of bonds went elsewhere in the stack"}, "r²SCAN": {"−1": "the charge or a change of bonds went elsewhere in the stack"}}, "agreement_of_the_functionals": {"formation_energies_of_one_sign": "1 of 1"}, "run_times": ["r²SCAN relaxation in our DFT code (264 atoms): 37 s on 16 vCPUs (AMD EPYC).", "search of the defect's forms with the learned potential PET-MAD, 2 runs (264 atoms): 310 to 324 s each on 16 vCPUs (AMD EPYC).", "r²SCAN single point with a search for lower states in our DFT code (264 atoms): 89 s on 16 vCPUs (AMD EPYC).", "r²SCAN rough single points on the proposed forms in our DFT code (264 atoms): 105 s on 16 vCPUs (AMD EPYC 9755).", "r²SCAN relaxation in our DFT code, 6 runs (264 atoms): 12 to 26 s each on one H100.", "relaxations with a learned potential, and not DFT, 2 runs (264 atoms): 3 to 15 s each on one shared H100.", "r²SCAN single point with a search for lower states in our DFT code (264 atoms): 14 s on one H100.", "HSE06 relaxation in our DFT code (264 atoms): 22 s on one H200.", "HSE06 single point with a search for lower states in our DFT code (264 atoms): 29 s on one H200.", "HSE06 relaxation in our DFT code, 4 runs (264 to 528 atoms): 14 to 69 s each on one H100.", "HSE06 single point with a search for lower states in our DFT code (264 atoms): 31 s on one H100.", "HISS single point with a search for lower states in our DFT code (264 atoms): 84 s on one H100.", "HISS single point with a search for lower states in our DFT code (264 atoms): 62 s on one H200.", "TASK single point with a search for lower states in our DFT code (264 atoms): 13 s on one H100.", "TASK single point with a search for lower states in our DFT code (264 atoms): 92 s on 16 vCPUs (AMD EPYC).", "HSE06 relaxation in our DFT code (528 atoms): 490 s on 60 vCPUs (Intel Xeon)."]}